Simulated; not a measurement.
{"property": "XPS core-level shifts at a defect", "host": "β-Ga₂O₃", "formula": "Ga2O3", "space_group": "C2/m", "defect": "Hf on a site of Ga next to an interstitial O", "symbol": "Hf_Ga–O_i(+1)", "charge": 1, "series": ["Core-level shifts of Hf in β-Ga₂O₃", "Core-level shifts of the host's atoms around a guest on a site of Ga next to an interstitial O in β-Ga₂O₃"], "method": "Every value is calculated by DFT, and not measured, in the plane-wave PAW program VASP 6.6.1. The cell has 170 sites, on a lattice from r²SCAN in our DFT code, with one mean-value k-point, a cutoff of 410 eV, a finer grid for the density than usual and the PAW files Ga_d_GW, Hf_sv_GW and O. The start is the lowest state of this charge in an earlier search of many sites, shapes and spins, in r²SCAN and HSE06. Its relaxation is in the meta-GGA r²SCAN, as a closed shell. That state's bonds, charges and core levels are used to choose at most three atoms, within 5.5 Å of the defect. On that structure, r²SCAN, the screened hybrid HSE06 and the GGA PBEsol give each one's binding energy as the difference of two total energies (ΔSCF), without and with a whole core hole. Its electron leaves the cell, the valence electrons relax, and the atoms and the other core electrons are held. The hole has no spin, and there is no spin–orbit coupling. Such an energy holds a constant of the PAW file, so only its shift is given, from a reference in the same supercell. Our own code aligns each cell with the perfect one by its far atoms' core levels, and takes out the potential of a charged defect's images, as Kumagai and Oba's point charges (Phys. Rev. B 89, 195205) in the crystal's calculated static permittivity. Bader charges are from critic2, with the smooth valence density summed in the whole density's basins, so they can differ from all-electron ones. The warm-ups start from neutral atoms' density, which in a charged cell draws a harmless warning from VASP's mixer (BRMIX).", "definitions": "A positive shift is to a higher binding energy. It's that between two peaks of one sample, with one Fermi level, in the limit of few defects. A defect that moves the Fermi level also moves all the peaks together, which isn't counted. A charged defect's own potential is counted, with no screening by free carriers or by a nearby defect of the other sign. The initial-state part is from the Kohn–Sham core level in the ground state, and the screening part is the rest, which is negative where the electrons screen the hole better than at the reference. The final state is the one that an SCF with a closed shell reached, and there are no satellites, widths or intensities. Few atoms lie beside a dilute defect, so a shift doesn't show that its peak could be seen. A small v is a vacancy.", "lab_check": "This method missed its lab check, whose mark was a mean miss of 25%. On 36 shifts of a host's atom with one or two known bonds changed, r²SCAN's mean miss was 0.63 eV, or 56% of the measured shifts' mean size (59% in HSE06 and 52% in PBEsol). Of the 34 that were measured at 0.3 eV or more, it gave 33 the right sign and 1 almost no shift, but it gave the smaller shift of Si–H in silicon the wrong sign. All are lines of O, C, Si, Ge or As, so no metal's line was checked, and none was measured at a lone defect in a bulk crystal. They are of the same bond at a surface, at an interface or in a film, where its strain, screening and charge differ. Our shift was too large in 13 of the 14 where our defect was charged (mostly O–H), and too small in 15 of the 22 where it was neutral. On 6 shifts between two forms of a guest, mostly in heavily doped or implanted samples, r²SCAN's mean miss was 2.55 eV (89%), with every sign right. Most of that miss is from two shifts in SiO₂ between forms of opposite charge, which it made about 2.5 times too large.", "known_error": "In our tests in r²SCAN, a cell about twice as large moved 35 shifts at 16 charged defects by a mean 0.02 eV (1.5% of their mean size) and at most 0.08, and 12 shifts at 6 neutral ones by a mean 0.04 eV (6%) and at most 0.15, at a deep defect in silicon. A cutoff of 600 eV with harder PAW files for the light elements moved 20 shifts by a mean 0.01 eV (0.7%). Like atoms' core levels in the perfect cells differ by up to 0.04 eV, and mostly by under 0.01, so a shift of under 0.1 eV means little. Searching 61 defects again, with three times the random moves, found a lower state at 7 of their 183 stable charges (4%).", "notes": ["In our tests on a few gas molecules, this PAW file for Hf, with its frozen core, made Hf 4f shifts from the HfO₂ molecule's line about 0.3 eV (19%) larger than all-electron ΔSCF's in PySCF."], "lines": [{"line": "Hf 4f", "atom": "Hf2", "which": "the defect's own Hf", "neighbours_in_r²SCAN": "7 O at 2.03 to 2.18 Å", "Bader_charge_in_r²SCAN_e": 2.65, "against": "the line of Hf_Ga(+1) in the same crystal", "shift_eV": {"r²SCAN": -0.03, "HSE06": 0.0, "PBEsol": -0.07}, "agreement_between_methods": "The three methods agree that it's within 0.1 eV of zero. They span 0.07 eV.", "parts_in_r²SCAN_eV": {"initial_state": 0.02, "screening": -0.05}, "alignment_and_images_included_in_r²SCAN_eV": 0.04, "reference_sites_in_r²SCAN": [{"neighbours": "6 O at 2.01 to 2.15 Å", "Bader_charge_e": 2.65}]}, {"line": "O 1s", "atom": "O1", "which": "part of the defect itself, on no site of O's own or sharing one", "neighbours_in_r²SCAN": "1 O at 1.54 Å, 1 Ga at 2.05 Å and 1 Hf at 2.12 Å", "Bader_charge_in_r²SCAN_e": -0.67, "against": "the mean line of O's sites in the perfect crystal", "note": "With the hole the far atoms feel only part of the charge that they do of a hole in the perfect crystal (71% in PBEsol). So some charge may have fallen towards that hole, or another final state may lie close by, and this shift is less sure.", "shift_eV": {"r²SCAN": 1.87, "HSE06": 2.22, "PBEsol": 1.71}, "agreement_between_methods": "The three methods agree on the sign. They span 0.51 eV, or 26% of their mean size.", "parts_in_r²SCAN_eV": {"initial_state": 2.26, "screening": -0.39}, "alignment_and_images_included_in_r²SCAN_eV": 0.41, "reference_sites_in_r²SCAN": [{"share": 0.33, "neighbours": "4 Ga at 1.87 to 2.08 Å", "Bader_charge_e": -1.31, "shift_from_the_mean_eV": 0.1}, {"share": 0.33, "neighbours": "3 Ga at 1.84 to 1.94 Å", "Bader_charge_e": -1.3, "shift_from_the_mean_eV": 0.12}, {"share": 0.33, "neighbours": "3 Ga at 1.84 to 1.94 Å", "Bader_charge_e": -1.3, "shift_from_the_mean_eV": -0.22}]}, {"line": "Ga 2p", "atom": "Ga6", "which": "the Ga whose bonds the defect changes most, or one of several such, which is on or near a site of its own, 2.1 Å from the nearest part of the defect", "neighbours_in_r²SCAN": "5 O at 1.82 to 2.05 Å", "Bader_charge_in_r²SCAN_e": 1.96, "against": "the line of Ga on the same kind of site in the perfect crystal", "shift_eV": {"r²SCAN": 0.77, "HSE06": 0.81, "PBEsol": 0.7}, "shift_from_the_mean_line_of_all_its_sites_eV": {"r²SCAN": 0.82, "HSE06": 0.85, "PBEsol": 0.77}, "agreement_between_methods": "The three methods agree on the sign. They span 0.11 eV, or 14% of their mean size.", "parts_in_r²SCAN_eV": {"initial_state": 0.74, "screening": 0.03}, "alignment_and_images_included_in_r²SCAN_eV": 0.4, "reference_sites_in_r²SCAN": [{"is_this_atom's": true, "share": 0.5, "neighbours": "4 O at 1.84 to 1.87 Å", "Bader_charge_e": 1.91, "shift_from_the_mean_eV": 0.04}, {"share": 0.5, "neighbours": "6 O at 1.94 to 2.08 Å", "Bader_charge_e": 2.0, "shift_from_the_mean_eV": -0.04}]}], "structure_in_r²SCAN": {"shape": "One Hf lies on a 6-fold site of Ga, with 7 O at 2.03 to 2.18 Å. One O lies 0.97 Å from a 3-fold site of O, with 1 O at 1.54 Å, 1 Ga at 2.05 Å and 1 Hf at 2.12 Å. Those two atoms are 2.12 Å apart. The site of Ga that holds Hf is of kind 2 of 2, which has 6 O at 1.94 to 2.07 Å in the perfect crystal. The site of O that holds O and O is of kind 3 of 3, which has 3 Ga at 1.84 to 1.94 Å in the perfect crystal.", "largest_force_eV_per_Å": 0.03, "triplet_above_the_closed_shell_at_this_structure_and_k_point_eV": 3.66, "nearest_and_most_shifted_atoms": {"columns": "atom, x, y and z (Å from the defect's middle), Bader charge (e), and initial-state shift (eV; Ga 2p, Hf 4f and O 1s) from its own site in the perfect crystal, or for one of the defect's own atoms from its reference", "rows": ["O1 0.523 0.505 -0.768 -0.67 +2.26", "Hf2 -0.522 -0.505 0.769 +2.65 +0.02", "O3 -0.711 1.308 -0.329 -0.79 +2.65", "O4 -0.188 -2.150 -0.368 -1.30 +0.56", "O5 -2.542 -0.514 0.495 -1.30 +0.49", "Ga6 -0.686 1.027 -2.341 +1.96 +0.74", "O7 1.445 -0.522 1.554 -1.33 +0.35", "O8 -0.691 -2.023 2.251 -1.33 +0.42", "O9 -0.686 1.050 2.286 -1.33 +0.43", "O10 2.377 -0.529 -1.572 -1.26 +0.29", "Ga11 2.790 -0.499 0.223 +1.92 +0.37", "O12 0.740 1.030 -3.489 -1.30 +0.39", "O13 2.234 2.546 -1.575 -1.29 +0.25", "O14 -1.641 -0.524 -2.345 -1.29 +0.57", "Ga15 2.619 1.026 -2.730 +2.00 +0.30", "Ga16 -0.595 2.735 0.983 +1.99 +0.53", "O17 -0.701 4.125 2.302 -1.30 +0.49"]}, "references": {"Hf_Ga(+1)": "One Hf lies on a 6-fold site of Ga, with 6 O at 2.01 to 2.15 Å. The site of Ga that holds Hf is of kind 2 of 2, which has 6 O at 1.94 to 2.07 Å in the perfect crystal."}, "primitive_cell_Å": ["0.0000 3.0398 0.0000", "-1.3888 0.0000 5.6410", "6.1283 -1.5199 0.0022"], "supercell_matrix": [[-2, -2, -1], [-4, 1, 0], [1, -1, -2]], "nearest_image_Å": 12.6}, "run_times": ["r²SCAN relaxation in VASP, with core levels and a triplet's single point, 2 runs (170 to 171 atoms): 1,563 to 1,567 s each on 16 vCPUs (AMD EPYC, Intel Xeon).", "r²SCAN relaxation of the perfect cell in VASP, with core levels (170 atoms): 1,010 s on 16 vCPUs (AMD EPYC).", "r²SCAN single point in VASP, and its Bader charges in critic2, 3 runs (170 to 171 atoms): 614 to 779 s each on 16 vCPUs (AMD EPYC).", "r²SCAN single points without a core hole and with each, in VASP, from a semilocal warm-up, 4 runs (170 to 171 atoms): 1,127 to 2,180 s each on 16 vCPUs (AMD EPYC).", "HSE06 single point without a core hole, in VASP, from a semilocal warm-up, 3 runs (170 to 171 atoms): 2,408 to 2,858 s each on 16 vCPUs (AMD EPYC).", "HSE06 single point with a core hole, in VASP, from a semilocal warm-up, 9 runs (170 to 171 atoms): 2,048 to 3,621 s each on 16 vCPUs (AMD EPYC, Intel Xeon).", "PBEsol single points without a core hole and with each, in VASP, from a semilocal warm-up, 4 runs (170 to 171 atoms): 679 to 1,564 s each on 16 vCPUs (AMD EPYC).", "PBEsol single point without a core hole, in VASP, from a semilocal warm-up (170 atoms): 371 s on 16 vCPUs (AMD EPYC)."]}